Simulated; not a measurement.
{"property": "hyperfine couplings of a paramagnetic defect, as ESR and ENDOR would see them", "host": "polar orthorhombic HfO₂", "formula": "HfO2", "defect": "In on a site of Hf", "symbol": "In_Hf", "charge": 0, "spin_S": "1/2", "method": "Every coupling is calculated by DFT, and not measured, in the plane-wave PAW program VASP 6.6.1 (a patched build), with the tensors as in Szász, Hornos, Marsman and Gali (Phys. Rev. B 88, 075202). Each is under its method's name: the screened hybrid HSE06; DD-PBE0, an unscreened hybrid with a share of 1/ε∞ = 0.212 of exact exchange (with ε∞ from r²SCAN in our DFT code); the meta-GGA r²SCAN; or the GGA PBEsol. With less exact exchange a trapped carrier tends to spread further. The cell has 144 sites, on r²SCAN's lattice from our DFT code, with the Γ point alone, a cutoff of 400 eV and the PAW files Hf_sv, In_d and O. The starting structure and the spin came from an earlier search over sites, shapes and spins, in r²SCAN and HSE06 in our DFT code. HSE06 relaxed it at that spin, aiming at forces under 0.05 eV/Å. Each method was then made self-consistent at that one structure and spin, from HSE06's orbitals. The contact term includes VASP's perturbative term for the core's polarisation at O, which VASP finds with a GGA's potential in every method. It leaves out the frozen core's polarisation at Hf and In. No quadrupole coupling is given for Hf, as the field gradient there depends too much on the PAW file or on spin–orbit coupling. The calculation is scalar-relativistic, with no spin–orbit coupling, and so has no g shift and no orbital term. It has no vibrations either. Nuclear spins, moments and abundances are from EasySpin's table, after Stone (IAEA INDC(NDS)-0658 and 0650).", "lab_check": "For nuclei other than transition-metal guests' own, the method passed its check against 73 measured couplings of 45 centres: HSE06's median error in a coupling's size was 7%, with 65 within 30%. DD-PBE0's was 7%, r²SCAN's 10% and PBEsol's 19%. HSE06's median error in 16 measured quadrupole couplings' sizes was 8%, and 58 of 71 centres had the point group of their source's model. Signs weren't checked, and many of the measured values were read from abstracts or from others' tables. Another 8 measured centres have no finished calculation.", "known_error": "In tests in HSE06 on a few centres, the largest coupling of the atom with the most spin changed by up to 7% in a cell twice as large (5 centres, in SiC, AlN, Si₃N₄ and HfO₂), by up to 3% with a higher cutoff and finer grids (9 centres), and by under 1% when relaxed further (10). In the first two of those tests, weaker couplings changed by up to 11% and 6%. All of those were at the Γ point. For five more centres in smaller cells of InGaZnO₄, In₂O₃ and ZnO, three of them at a mean-value point, the higher cutoff and finer grids changed none by over 4%. In narrower gaps the spin reaches further, and the errors are larger: for Se⁺ in Si, in PBEsol, 512 sites on a mesh changed the nearest Si's coupling by about 20%, and a weaker one by over a factor of two. Each PAW file was tested on a few small radicals or free ions, against all-electron X2C in PySCF in the same functional, with the coupling's operator by our own code. Each isotope below has VASP's error in a for the worst test with s-like spin, and for the worst with pure p or d spin, whose a comes from polarisation alone, where there was such a test. Those errors are percentages of the all-electron HSE06 value, and a positive one lies on the side away from zero. With p or d spin, much of r²SCAN's and PBEsol's difference from HSE06 in a is this error in the core's treatment, so b and the atoms' spins compare the functionals more fairly. The field gradients weren't tested in that way. Quadrupole couplings of B, Zn, Ga, Ge and In may be somewhat off. Searching 61 defects again, with three times the random moves, found a lower state at 7 of their 183 stable charges (4%).", "definitions": "Couplings are for H = S·A·I, with the state's whole spin S, and include the sign of the isotope's magnetic moment. The isotropic part a is the contact term. The axial part b is half of the dipolar principal value of largest size, so an axial tensor has a + 2b along its axis and a − b across it. At g = 2, 28.0 MHz splits a line by 1 mT. Vzz is the electric field gradient's principal value of largest size, and η is |Vxx − Vyy|/|Vzz|. In the methods other than HSE06, b and Vzz are from the principal values whose axes lie nearest to HSE06's. An atom's spin is the net spin, in electrons, of all the space that is nearer to it than to any other atom, so a vacancy's is shared among its neighbours. The parts by angular momentum are those within its PAW sphere, which misses much of a diffuse orbital and can take in some of a neighbour's. Places are in Å from the defect's middle. They and the axes are in the Cartesian frame of the primitive cell below. A small v is a vacancy.", "notes": ["The search met a lower state, at this charge or another, in which the host had rearranged further or another defect had formed. That state wasn't taken as a start.", "In the search for starts this host's cell held electrons even around isovalent Zr, so a weakly held electron may be partly the host's own."], "structure_in_HSE06": {"in_words": "One In lies on a 7-fold site of Hf, with 7 O at 2.07 to 2.47 Å.", "atoms_as_element_x_y_z_spin": ["In 0.00 0.00 0.00 0.00", "O -0.79 -1.74 -0.79 0.03", "O -1.41 1.01 1.22 0.00", "O 0.61 -1.04 1.84 0.00", "O 1.12 1.32 -1.35 0.01", "O 1.29 1.39 1.24 0.00", "O -1.62 1.06 -1.37 0.00", "O 2.05 -1.09 -0.85 0.54", "O 4.30 -1.64 -0.79 0.40"]}, "spin_on_all_atoms_by_element": {"HSE06": {"Hf": -0.04, "In": 0.0, "O": 1.04}, "DD-PBE0": {"Hf": -0.04, "In": 0.0, "O": 1.03}, "r²SCAN": {"Hf": -0.04, "In": 0.0, "O": 1.04}, "PBEsol": {"Hf": -0.03, "In": 0.0, "O": 1.02}}, "isotopes": {"¹¹⁵In": {"I": "9/2", "γ/2π_MHz/T": 9.386, "Q_barn": 0.77, "natural_abundance_percent": 95.71, "tests_on_radicals": {"with s-like spin": {"all_electron_a_in_HSE06_MHz": 3007, "VASP's_error_percent": {"HSE06": -3, "r²SCAN": 0, "PBEsol": 1}}, "with pure p spin": {"all_electron_a_in_HSE06_MHz": -489, "VASP's_error_percent": {"HSE06": -3, "r²SCAN": 2, "PBEsol": -2}}, "VASP's_error_in_b_in_HSE06_percent": 0}}, "¹⁷O": {"I": "5/2", "γ/2π_MHz/T": -5.774, "Q_barn": -0.0256, "natural_abundance_percent": 0.038, "tests_on_radicals": {"with s-like spin": {"all_electron_a_in_HSE06_MHz": -275, "VASP's_error_percent": {"HSE06": 3, "r²SCAN": 15, "PBEsol": 6}}, "with pure p spin": {"all_electron_a_in_HSE06_MHz": -58.8, "VASP's_error_percent": {"HSE06": 5, "r²SCAN": 69, "PBEsol": 19}}, "VASP's_error_in_b_in_HSE06_percent": 2}}, "¹⁷⁷Hf": {"I": "7/2", "γ/2π_MHz/T": 1.728, "Q_barn": 3.37, "natural_abundance_percent": 18.6, "tests_on_radicals": {"with pure d spin": "none", "with s-like spin": {"all_electron_a_in_HSE06_MHz": 511, "VASP's_error_percent": {"HSE06": 10, "r²SCAN": 10, "PBEsol": 12}}, "VASP's_error_in_b_in_HSE06_percent": -7}}}, "about_the_shells": "No symmetry was imposed on the runs. The approximate point group has those of the crystal's operations that keep the nearby atoms within 0.07 Å (0.2 Å in a flexible network, if its bonds match), and the main spins and their couplings within 15%, in HSE06 or on a mesh if one was run. Spins and tensors are averaged over it, since the supercell and its k-point often have less symmetry than the defect. Where they split like nuclei by more than that, the group found is too low. A shell is the nuclei of one element that lie about as far from the defect's middle and whose principal values match within about 5% of the largest, by symmetry or by chance. Its values are their mean, and its place, neighbours and axis are those of one of them. Only the defect's own atoms, those with the most spin and the most strongly coupled are given, and none that lies nearly as close to the defect's image in the next cell. The values are for one frozen structure, whose spin can be gathered on fewer atoms than ESR finds. A real centre that hops or tunnels between like distortions shows their average, and one on another of the host's sites may differ.", "approximate_point_group": "C1", "shells": [{"nucleus": "¹¹⁵In", "count": 1, "role": "the defect's own", "place_Å": "0.00 0.00 0.00", "from_the_nearest_atom_with_the_most_spin_Å": 2.47, "neighbours": "7 O at 2.07 to 2.47 Å", "spin_on_each_atom": {"HSE06": 0.0, "DD-PBE0": 0.0, "r²SCAN": 0.0, "PBEsol": 0.002}, "spin_in_its_sphere_in_HSE06": {"s": -0.004, "p": -0.002, "d": 0.004}, "isotropic_a_MHz": {"HSE06": -101, "DD-PBE0": -97.4, "r²SCAN": -97.9, "PBEsol": -65.7}, "axial_b_MHz": {"HSE06": 2.46, "DD-PBE0": 2.45, "r²SCAN": 2.1, "PBEsol": 2.13}, "principal_values_in_HSE06_MHz": [-104, -103, -96.0], "axis_of_b_in_HSE06": "0.97 -0.14 -0.21", "quadrupole_coupling_eQVzz/h_MHz": {"HSE06": -154, "DD-PBE0": -152, "r²SCAN": -144, "PBEsol": -140}, "η_in_HSE06": 0.76}, {"nucleus": "¹⁷O", "count": 1, "role": "the one with the most spin in HSE06", "place_Å": "2.05 -1.09 -0.85", "neighbours": "2 Hf at 2.04 to 2.14 Å, 1 O at 2.32 Å and 1 In at 2.47 Å", "spin_on_each_atom": {"HSE06": 0.538, "DD-PBE0": 0.525, "r²SCAN": 0.485, "PBEsol": 0.423}, "spin_in_its_sphere_in_HSE06": {"s": 0.009, "p": 0.456}, "isotropic_a_MHz": {"HSE06": -43.3, "DD-PBE0": -39.5, "r²SCAN": -67.1, "PBEsol": -23.0}, "core's_part_of_a_in_HSE06_MHz": 73.4, "axial_b_MHz": {"HSE06": -85.4, "DD-PBE0": -83.4, "r²SCAN": -77.2, "PBEsol": -65.1}, "principal_values_in_HSE06_MHz": [-214, 42.8, 41.3], "axis_of_b_in_HSE06": "1.00 0.06 0.07", "quadrupole_coupling_eQVzz/h_MHz": {"HSE06": -9.59, "DD-PBE0": -9.34, "r²SCAN": -8.4, "PBEsol": -7.11}, "η_in_HSE06": 0.31}, {"nucleus": "¹⁷O", "count": 1, "place_Å": "4.30 -1.64 -0.79", "from_the_nearest_atom_with_the_most_spin_Å": 2.32, "neighbours": "3 Hf at 2.10 to 2.22 Å and 1 O at 2.32 Å", "spin_on_each_atom": {"HSE06": 0.402, "DD-PBE0": 0.403, "r²SCAN": 0.39, "PBEsol": 0.362}, "spin_in_its_sphere_in_HSE06": {"s": 0.009, "p": 0.346}, "isotropic_a_MHz": {"HSE06": -51.2, "DD-PBE0": -47.5, "r²SCAN": -66.3, "PBEsol": -29.4}, "core's_part_of_a_in_HSE06_MHz": 56.1, "axial_b_MHz": {"HSE06": -65.3, "DD-PBE0": -65.2, "r²SCAN": -62.8, "PBEsol": -56.2}, "principal_values_in_HSE06_MHz": [-182, 14.7, 13.5], "axis_of_b_in_HSE06": "0.88 -0.43 0.19", "quadrupole_coupling_eQVzz/h_MHz": {"HSE06": -5.77, "DD-PBE0": -5.78, "r²SCAN": -5.41, "PBEsol": -4.76}, "η_in_HSE06": 0.11}, {"nucleus": "¹⁷⁷Hf", "count": 1, "place_Å": "2.67 -2.83 0.00", "from_the_nearest_atom_with_the_most_spin_Å": 2.04, "neighbours": "7 O at 2.04 to 2.22 Å", "spin_on_each_atom": {"HSE06": -0.019, "DD-PBE0": -0.018, "r²SCAN": -0.016, "PBEsol": -0.011}, "spin_in_its_sphere_in_HSE06": {"s": -0.001, "p": -0.001, "d": -0.019}, "isotropic_a_MHz": {"HSE06": -24.9, "DD-PBE0": -23.8, "r²SCAN": -22.8, "PBEsol": -18.3}, "axial_b_MHz": {"HSE06": 0.69, "DD-PBE0": 0.65, "r²SCAN": 0.56, "PBEsol": 0.3}, "principal_values_in_HSE06_MHz": [-26.1, -25.1, -23.5], "axis_of_b_in_HSE06": "0.01 0.66 0.75"}, {"nucleus": "¹⁷O", "count": 1, "place_Å": "-0.79 -1.74 -0.79", "from_the_nearest_atom_with_the_most_spin_Å": 2.91, "neighbours": "1 In at 2.07 Å and 2 Hf at 2.08 to 2.14 Å", "spin_on_each_atom": {"HSE06": 0.027, "DD-PBE0": 0.028, "r²SCAN": 0.036, "PBEsol": 0.042}, "spin_in_its_sphere_in_HSE06": {"s": 0.001, "p": 0.025}, "isotropic_a_MHz": {"HSE06": -4.23, "DD-PBE0": -3.93, "r²SCAN": -5.9, "PBEsol": -3.33}, "core's_part_of_a_in_HSE06_MHz": 4.13, "axial_b_MHz": {"HSE06": -5.01, "DD-PBE0": -5.15, "r²SCAN": -6.23, "PBEsol": -6.85}, "principal_values_in_HSE06_MHz": [-14.2, 0.81, 0.75], "axis_of_b_in_HSE06": "0.91 0.39 0.13", "quadrupole_coupling_eQVzz/h_MHz": {"HSE06": -3.32, "DD-PBE0": -3.31, "r²SCAN": -3.14, "PBEsol": -3.24}, "η_in_HSE06": 0.89}, {"nucleus": "¹⁷⁷Hf", "count": 1, "place_Å": "5.30 0.06 -0.05", "from_the_nearest_atom_with_the_most_spin_Å": 3.54, "neighbours": "7 O at 2.09 to 2.24 Å", "spin_on_each_atom": {"HSE06": -0.005, "DD-PBE0": -0.004, "r²SCAN": -0.005, "PBEsol": -0.004}, "spin_in_its_sphere_in_HSE06": {"d": -0.005}, "isotropic_a_MHz": {"HSE06": -12.0, "DD-PBE0": -11.8, "r²SCAN": -12.8, "PBEsol": -10.6}, "axial_b_MHz": {"HSE06": -0.38, "DD-PBE0": -0.37, "r²SCAN": -0.34, "PBEsol": -0.26}, "principal_values_in_HSE06_MHz": [-12.7, -11.8, -11.4], "axis_of_b_in_HSE06": "0.63 0.67 0.40"}, {"nucleus": "¹⁷O", "count": 1, "place_Å": "6.97 -1.01 -0.79", "from_the_nearest_atom_with_the_most_spin_Å": 4.92, "neighbours": "3 Hf at 2.05 to 2.15 Å", "spin_on_each_atom": {"HSE06": 0.022, "DD-PBE0": 0.025, "r²SCAN": 0.037, "PBEsol": 0.049}, "spin_in_its_sphere_in_HSE06": {"s": 0.001, "p": 0.02}, "isotropic_a_MHz": {"HSE06": -3.33, "DD-PBE0": -3.22, "r²SCAN": -5.7, "PBEsol": -2.85}, "core's_part_of_a_in_HSE06_MHz": 3.38, "axial_b_MHz": {"HSE06": -4.1, "DD-PBE0": -4.4, "r²SCAN": -6.27, "PBEsol": -7.76}, "principal_values_in_HSE06_MHz": [-11.5, 0.85, 0.7], "axis_of_b_in_HSE06": "0.86 0.48 0.15", "quadrupole_coupling_eQVzz/h_MHz": {"HSE06": 1.27, "DD-PBE0": 1.2, "r²SCAN": 0.95, "PBEsol": 0.79}, "η_in_HSE06": 0.63}, {"nucleus": "¹⁷⁷Hf", "count": 1, "place_Å": "2.35 0.03 -2.65", "from_the_nearest_atom_with_the_most_spin_Å": 2.14, "neighbours": "7 O at 2.05 to 2.20 Å", "spin_on_each_atom": {"HSE06": -0.007, "DD-PBE0": -0.006, "r²SCAN": -0.006, "PBEsol": -0.005}, "spin_in_its_sphere_in_HSE06": {"d": -0.007}, "isotropic_a_MHz": {"HSE06": -10.5, "DD-PBE0": -9.96, "r²SCAN": -10.1, "PBEsol": -8.13}, "axial_b_MHz": {"HSE06": -0.31, "DD-PBE0": -0.29, "r²SCAN": -0.24, "PBEsol": -0.14}, "principal_values_in_HSE06_MHz": [-11.1, -10.2, -10.2], "axis_of_b_in_HSE06": "0.71 0.46 -0.53"}], "agreement_between_methods": {"about": "Each is against HSE06. The overlap is 1 − Σ|s − s′|/Σ(|s| + |s′|) over all atoms, and is 1 where their spins are the same. The counts and the mean are over the shells above that have a principal value of 5 MHz or more in HSE06, and the mean is of the changes' sizes, in the principal value whose axis lies nearest to that of HSE06's largest. DD-PBE0 has nearly HSE06's share of exact exchange in this host, so their agreement is little test.", "DD-PBE0": {"overlap_of_the_atoms'_spins": 0.99, "shells_with_the_same_sign_of_a": "8 of 8", "same_strongest_shell": true, "mean_change_in_the_largest_principal_value_percent": 3}, "r²SCAN": {"overlap_of_the_atoms'_spins": 0.94, "shells_with_the_same_sign_of_a": "8 of 8", "same_strongest_shell": true, "mean_change_in_the_largest_principal_value_percent": 15}, "PBEsol": {"overlap_of_the_atoms'_spins": 0.86, "shells_with_the_same_sign_of_a": "8 of 8", "same_strongest_shell": true, "mean_change_in_the_largest_principal_value_percent": 28}}, "host_crystal": {"space_group": "Pca2_1", "primitive_cell_Å": ["0.0000 5.0301 0.0000", "0.0000 0.0000 5.0588", "5.2461 0.0000 0.0000"], "supercell_matrix": [[-2, 1, -1], [1, -2, -1], [-1, -2, 1]], "nearest_image_Å": 12.4}, "run_times": ["a rough start in PBEsol or PBEsol+U, an HSE06 relaxation, and the couplings in HSE06 and then in the three other methods, in VASP (144 atoms): 6,051 s on 16 vCPUs (AMD EPYC)."]}